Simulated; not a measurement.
{"formula": "RbInVBr6", "space_group": "P-31c", "property": "magnetic ground state among collinear orders", "method": {"name": "r²SCAN+U+rVV10 (U = 1 eV on V)", "program": "dft", "known_error": "On oxides and halides with a U in our tests, it told rightly whether a magnet has a net moment or is an antiferromagnet in 158 of 184, missed measured ordered moments by 0.3 μB on average, and gave an order to 10 of 11 that really have none. Its competing phases and elements may have used any of our builds. Put on one zero, their energies agreed within 0.13 meV per atom in nine of ten, but about one magnetic run in fifty ended in another state."}, "notes": ["The moments are spins alone, and a site's is that within a sphere whose radius is about 0.4 of its atom's shortest bond.", "In our tests on five chlorides and bromides, the gap in r²SCAN with a U was up to 1.5 eV too narrow.", "The nearest spins form triangles, whose three spins can't all be opposed. So a non-collinear order, which this search leaves out, may be lower."], "caution": "Some of these results are doubtful; see the notes after them.", "values": {"magnetic_order": "antiferromagnetic", "kind_of_order_is_decided_in_this_method": true, "net_moment_μB_per_formula_unit": 0.0, "site_moments_μB": {"V": [2.56, -2.56]}, "list_of_orders": [{"order": "the ground state's order (spins opposed in 2/3 of the V–V pairs at 6.86 Å and 2/3 at 8.54 Å)", "energy_meV_per_magnetic_atom": -4.1}, {"order": "spins opposed in 2/3 of the V–V pairs at 6.86 Å and half at 8.54 Å", "energy_meV_per_magnetic_atom": -4.1}, {"order": "spins opposed in 2/3 of the V–V pairs at 6.86 Å and 1/3 at 8.54 Å", "energy_meV_per_magnetic_atom": -4.1}, {"order": "parallel spins", "energy_meV_per_magnetic_atom": 0}]}, "structure": {"cell": {"a": 6.859, "c": 15.122}, "sites": [["Rb", "2b", 0, 0, 0], ["In", "2c", "1/3", "2/3", 0.25], ["V", "2d", "2/3", "1/3", 0.25], ["Br", "12i", 0.0055, 0.3676, 0.6491]], "relaxed_in": "r²SCAN+U+rVV10 (U = 1 eV on V)", "starting_structure": "a calculated one from the Alexandria database"}, "ground_state": {"method": "r²SCAN+U+rVV10", "program": "dft", "energy_above_hull_meV_per_atom": 25}, "notes_on_the_results": {"notes": ["By their coarse meshes of k-points, the list's energies can be several meV off.", "Spins are opposed in 2/3 of the V–V pairs at 6.86 Å and in 2/3 at 8.54 Å. The spins form alternating (110) layers, 3.4 Å apart. With its spins parallel, the net moment is 3.00 μB per formula unit, which counts the spin outside the spheres too.", "This is the lowest state found from seven collinear starts. The list's distances and energies, per V, are from rougher runs with fewer k-points, on the structure relaxed from parallel spins. With the full k-points, and relaxed only where that promised a gain, this state lies 4.1 meV per V below parallel spins. Relaxing this order promised next to no gain, so its structure is the one to which the parallel start relaxed. The list leaves out further states, from 0.0 up."]}}